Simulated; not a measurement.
{"formula": "MgCoSn2V3(PO4)6", "space_group": "P1", "property": "Mössbauer parameters", "of": {"nucleus": "119Sn"}, "method": {"name": "r²SCAN", "program": "dft", "known_error": "In our tests its isomer shifts missed 27 measured ones by 0.12 mm/s on average, and its splittings were typically a quarter off, and too large for tin(II)."}, "notes": ["The parameters are for atoms at rest. Velocities are for the γ ray of 23.87 keV. They are calculated without the U, on the structure and in the magnetic order that r²SCAN+U gave. The splitting has the sign of eQVzz, for the excited level's tabulated quadrupole moment Q of −132 mb (Stone, IAEA, INDC(NDS)-0833, 2021). A site's number counts its element's sites in the structure's order.", "The hyperfine field rests on the calculated magnetic order, leaves out its orbital and dipolar parts, and isn't given as a value. At Sb in Pd₂MnSb it was 15% too large (Phys. Rev. C 13, OSTI 7362589).", "The isomer shift is against CaSnO₃ or SnO₂, from the density at the nucleus by a straight line that is fitted to the measured shifts of 27 sites. How well it ranks similar crystals hasn't been tested.", "Spin–orbit coupling is left out, which can move the gradients at and beside Sn. In our tests it moved some heavy elements' by next to nothing, and Bi's in Bi₂Se₃ by over half.", "The gradients are those of the magnetic state, whose order, uneven filling of the orbitals or slight distortion can give a site a gradient or an asymmetry that the structure's symmetry forbids.", "Where the asymmetry is near 1, the signs and Vzz's axis say little.", "The remaining notes are on the crystal's structure and ground state.", "In our tests on oxides, the gap in r²SCAN with a U missed measured ones by 0.5 eV on average, and was about as often too wide as too narrow.", "r²SCAN+U can choose the wrong magnetic order, or give one to a crystal that really has none."], "caution": "The crystal's structure or ground state is in some doubt; see the notes after the results.", "values": {"sites": {"Sn1": {"isomer_shift_mm_per_s": 3.99, "quadrupole_splitting_mm_per_s": 0.63, "Vzz_1e21_V_per_m2": -6.64, "asymmetry": 0.95, "Vzz_axis": "at 69° to its shortest bond (to O)", "contact_hyperfine_field_T": null}, "Sn2": {"isomer_shift_mm_per_s": 3.87, "quadrupole_splitting_mm_per_s": 1.77, "Vzz_1e21_V_per_m2": -21.2, "asymmetry": 0.13, "Vzz_axis": "at 41° to its shortest bond (to O)", "contact_hyperfine_field_T": null}}, "mean_isomer_shift_mm_per_s": 3.93}, "structure": {"cell": {"a": 8.341, "b": 8.408, "c": 9.073, "alpha": 90.27, "beta": 117.14, "gamma": 119.06}, "sites": [["Mg", "1a", -0.0086, -0.0052, -0.0009], ["Co", "1a", 0.2963, 0.2732, 0.895], ["Sn", "1a", 0.4656, 0.915, 0.8126], ["Sn", "1a", 0.6131, 0.4263, 0.406], ["V", "1a", 0.2795, 0.7437, 0.3934], ["V", "1a", 0.8782, 0.0706, 0.2843], ["V", "1a", 0.9009, 0.5675, 0.8031], ["P", "1a", 0.0763, 0.4452, 0.5831], ["P", "1a", 0.0943, 0.3805, 0.0988], ["P", "1a", 0.3641, 0.9372, 0.0907], ["P", "1a", 0.364, 0.1545, 0.5827], ["P", "1a", 0.7859, 0.8723, 0.5934], ["P", "1a", 0.8086, 0.6665, 0.0946], ["O", "1a", 0.008, 0.6966, 0.2621], ["O", "1a", 0.175, 0.1399, 0.4255], ["O", "1a", 0.2058, 0.5079, 0.2809], ["O", "1a", 0.1983, 0.6511, 0.567], ["O", "1a", 0.219, 0.7835, 0.9103], ["O", "1a", 0.2358, 0.4192, 0.7272], ["O", "1a", 0.2565, 0.3878, 0.0623], ["O", "1a", 0.2941, 0.0776, 0.0767], ["O", "1a", 0.3466, 0.1222, 0.7443], ["O", "1a", 0.3536, 0.8484, 0.233], ["O", "1a", 0.3993, 1.0016, 0.5376], ["O", "1a", 0.5549, 0.7988, 0.5509], ["O", "1a", 0.565, 0.3542, 0.6275], ["O", "1a", 0.5904, 0.033, 0.1201], ["O", "1a", 0.6192, 0.4718, 0.0445], ["O", "1a", 0.7916, 0.836, 0.127], ["O", "1a", 0.8081, 0.6968, 0.6144], ["O", "1a", 0.8096, 0.93, 0.4454], ["O", "1a", 0.8721, 0.7114, 0.9537], ["O", "1a", 0.9078, 0.4417, 0.6211], ["O", "1a", 0.94, 0.4216, 0.9568], ["O", "1a", 0.9534, 0.1739, 0.0999], ["O", "1a", 0.9408, 0.3031, 0.4068], ["O", "1a", 0.9467, 0.0252, 0.7688]], "relaxed_in": "r²SCAN+U (U = 2.3 eV on Co and 1 eV on V)", "starting_structure": "a calculated one from the Materials Project"}, "ground_state": {"method": "r²SCAN+U", "program": "dft", "energy_above_hull_meV_per_atom": 60, "magnetic_order": "ferrimagnetic", "kind_of_order_is_decided_in_this_method": false}, "notes_on_the_results": {"notes": ["At Sn1 the calculation gives a contact hyperfine field of −6.8 T, counted as positive along the crystal's net spin moment.", "At Sn2 the calculation gives a contact hyperfine field of +0.1 T, counted as positive along the crystal's net spin moment.", "By Löwdin's projections, Sn1's valence shell holds 1.86 s and 1.11 p electrons, of which the p orbital along the axis of Vzz holds 0.45 electrons, and the two across it 0.33 each on average; Sn2's valence shell holds 1.86 s and 1.06 p electrons, of which the p orbital along the axis of Vzz holds 0.51 electrons, and the two across it 0.28 each on average. These counts move charge from anions to cations, so they compare only between sites with like neighbours, and to about 0.03 electron. In our tests such counts followed large changes of a gradient, but not always those of about 10%. In a few test crystals an s electron was worth about +3.6 mm/s of shift, and a p electron −0.4.", "The remaining notes are on the crystal's structure and ground state.", "The magnetic order is undecided, since the lowest states are too close to rank with confidence.", "The electrons with a U may settle in several states, and this is the lowest that a search found in this cell."]}, "run_times": {"this_property": ["r²SCAN single point, 3 runs (37 atoms, spin-polarised): from 1.7 min (3×3×3 k-mesh) to 7.4 min (100 k-points) on 16 vCPUs (Intel Xeon), summing to 15 min.", "r²SCAN single point with electric field gradients (37 atoms, 100 k-points, spin-polarised): 6.4 min on 16 vCPUs (Intel Xeon).", "Together these used 5.8 vCPU-hours."]}}